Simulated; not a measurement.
{"material": "amorphous Zn₀.₈Al₀.₂O₁.₁ on GaN", "family": "amorphous insulators on GaN and silicon carbide", "design": {"channel": "GaN", "host": "Zn", "guest": "Al", "share": 0.2, "nitrogen": 0}, "what": "one cell of amorphous Zn₀.₈Al₀.₂O₁.₁", "formula": "Al14Zn56O77", "method": "Quenched from the melt with the learned potential PET-MAD, which also gave the vibrations, and relaxed with its cell in r²SCAN (our DFT code). The gap with vibrations is from one snapshot, so its difference from the gap at rest is noisy. A gap is at Γ. It passes over one filled level for every 20 anions, and up to as many empty ones that are spread over fewer than ten atoms. The optical permittivity is from r²SCAN in VASP.", "check_against_measurements": {"summary": "Barriers for holes were compared with 18 photoemission values from three groups, mostly of simple oxides on GaN. A change of insulator within one group's values was 0.63 eV off, against 1.03 eV for predicting no change, but among the metal oxides alone it was hardly better than predicting no change. Barriers for electrons failed the same check (1.6 eV off, no better than no change), and oxynitrides, the interface's own dipole and the other properties are unchecked.", "properties": {"barrier for holes": {"bar": "missed, with an error in a change of 0.63 eV, where 0.5 was allowed and predicting no change gives 1.03", "least_change_taken_as_resolved": "0.65 eV"}}, "failed": {"barrier for electrons": "an error in a change of 1.63 eV, against a bar of 0.50 and 1.60 for predicting no change"}}, "known_limit": "Against 12 measured cases on GaN and SiC, ten of this method's conduction edges were within about 0.8 eV, as often high as low. MgO's was about 3 eV too low, and that of an oxide of Al and Ti 1.5 eV too high. So a change in the barrier for electrons between insulators was no better than predicting none.", "caveats": ["By our own rule, a cell is partly crystallised if its cations' strongest Bragg peak is over half a perfect crystal's. Glassy ones have 0.15 to 0.4 of it, and some lie between.", "The hybrid's gaps of these glasses can miss those of real films by about 2 eV either way. Silica's is 9.9 eV against a measured 8.9 (Afanas'ev and Stesmans, 2000), and MgO's barriers on GaN are 2.3 eV for holes and 0.1 for electrons, against a measured 1.2 and 2.8 (Supardan and colleagues, 2019)."], "quench_ps": 15.6, "partly_crystallised": false, "density_g_cm3": 4.624, "optical_permittivity_zz": 3.559, "gap_ev": {"r2scan": 1.887, "hse06": 3.105, "dielectric_dependent_pbe0": 4.136, "dielectric_dependent_pbe0_with_vibrations": 4.005}, "cations": {"Al": {"anions_around": 4.143, "median_bond_angstrom": 1.767}, "Zn": {"anions_around": 3.946, "median_bond_angstrom": 1.979}}, "largest_force_left_ev_angstrom": 0.04, "structure_from_learned_potential": {"lattice_angstrom": [[12.438, 0.0, 0.0], [0.0, 12.438, 0.0], [0.0, 0.0, 12.438]], "sites_fractional": [["O", 0.594, 0.5886, 0.3747], ["O", 0.0732, 0.5267, 0.4407], ["Zn", 0.74, 0.05, 0.3859], ["O", 0.6128, 0.6559, 0.6324], ["O", 0.2706, 0.9962, 0.4524], ["O", 0.6934, 0.552, 0.8244], ["Al", 0.3535, 0.7624, 0.3955], ["Zn", 0.728, 0.403, 0.8426], ["Zn", 0.2713, 0.3016, 0.6326], ["Zn", 0.9677, 0.0296, 0.8494], ["Zn", 0.261, 0.6907, 0.9582], ["O", 0.4567, 0.4222, 0.4743], ["O", 0.0257, 0.3726, 0.5883], ["O", 0.4413, 0.4469, 0.2568], ["Zn", 0.2466, 0.799, 0.1646], ["Zn", 0.3317, 0.5294, 0.7104], ["O", 0.0389, 0.7794, 0.7719], ["O", 0.0791, 0.9326, 0.3343], ["Zn", 0.6887, 0.6203, 0.4971], ["Zn", 0.8863, 0.8964, 0.0727], ["O", 0.2438, 0.837, 0.8975], ["O", 0.7997, 0.3103, 0.7252], ["O", 0.2413, 0.4487, 0.6191], ["Zn", 0.4808, 0.1368, 0.237], ["Al", 0.6184, 0.6712, 0.2598], ["O", 0.8567, 0.0202, 0.7424], ["O", 0.9962, 0.9312, 0.9695], ["O", 0.6195, 0.283, 0.8632], ["O", 0.8899, 0.5577, 0.0758], ["Al", 0.4826, 0.7154, 0.0601], ["Al", 0.694, 0.2808, 0.2053], ["O", 0.1065, 0.611, 0.635], ["Al", 0.821, 0.1049, 0.1465], ["O", 0.2282, 0.2061, 0.7542], ["O", 0.7365, 0.7816, 0.5012], ["O", 0.765, 0.9855, 0.0965], ["Zn", 0.6069, 0.8491, 0.4395], ["O", 0.9575, 0.0694, 0.173], ["O", 0.1387, 0.7016, 0.2302], ["Zn", 0.1717, 0.2186, 0.3622], ["O", 0.2212, 0.7566, 0.4512], ["Al", 0.8259, 0.6753, 0.123], ["Zn", 0.9111, 0.2841, 0.828], ["O", 0.5995, 0.9633, 0.9104], ["Zn", 0.1378, 0.8972, 0.4756], ["Zn", 0.7608, 0.7437, 0.6582], ["O", 0.2205, 0.4936, 0.1403], ["O", 0.8885, 0.6618, 0.6292], ["Zn", 0.7713, 0.4966, 0.3173], ["O", 0.7447, 0.7435, 0.026], ["O", 0.6115, 0.0034, 0.4424], ["Zn", 0.8833, 0.8361, 0.4685], ["Zn", 0.2378, 0.9955, 0.8857], ["Zn", 0.0166, 0.8046, 0.2679], ["O", 0.4572, 0.8755, 0.7158], ["Zn", 0.3582, 0.9255, 0.5764], ["O", 0.2292, 0.8587, 0.6501], ["O", 0.2332, 0.1356, 0.2549], ["Al", 0.3395, 0.1209, 0.4712], ["Zn", 0.7291, 0.9536, 0.7844], ["O", 0.1055, 0.6584, 0.9785], ["O", 0.2858, 0.5667, 0.8653], ["O", 0.1655, 0.3804, 0.9334], ["O", 0.4374, 0.1682, 0.3777], ["O", 0.6163, 0.2232, 0.5775], ["Zn", 0.2762, 0.0833, 0.1161], ["O", 0.4055, 0.079, 0.5943], ["Zn", 0.2227, 0.7035, 0.5977], ["Al", 0.4685, 0.5231, 0.3784], ["O", 0.3555, 0.6787, 0.6743], ["Zn", 0.82, 0.4052, 0.0808], ["Zn", 0.0979, 0.1434, 0.7097], ["Zn", 0.8, 0.4029, 0.591], ["Zn", 0.8913, 0.2736, 0.3243], ["Zn", 0.444, 0.556, 0.9], ["O", 0.6109, 0.0532, 0.7189], ["O", 0.8039, 0.5173, 0.468], ["Zn", 0.9173, 0.5371, 0.9308], ["O", 0.6595, 0.3888, 0.1027], ["O", 0.541, 0.6239, 0.1507], ["Zn", 0.0736, 0.8017, 0.9241], ["Zn", 0.4797, 0.9977, 0.0062], ["Zn", 0.3271, 0.8012, 0.7733], ["O", 0.7528, 0.6321, 0.2371], ["Al", 0.6095, 0.5389, 0.7115], ["Zn", 0.1339, 0.5174, 0.8713], ["Zn", 0.4742, 0.3177, 0.357], ["O", 0.1916, 0.1059, 0.9886], ["Zn", 0.4774, 0.8912, 0.2224], ["O", 0.9969, 0.5511, 0.8085], ["Zn", 0.674, 0.6942, 0.8918], ["O", 0.2504, 0.2277, 0.4945], ["Zn", 0.6686, 0.8815, 0.0314], ["Zn", 0.4907, 0.745, 0.6296], ["Al", 0.5162, 0.9764, 0.7949], ["Zn", 0.1081, 0.5971, 0.1189], ["Zn", 0.6904, 0.2706, 0.4562], ["O", 0.7162, 0.8033, 0.7879], ["O", 0.9204, 0.7755, 0.1548], ["O", 0.4474, 0.8144, 0.4912], ["Al", 0.1129, 0.4812, 0.5691], ["O", 0.5878, 0.8049, 0.2916], ["Zn", 0.2285, 0.9799, 0.2944], ["O", 0.7783, 0.1548, 0.2787], ["O", 0.8206, 0.3737, 0.2384], ["O", 0.8426, 0.2856, 0.483], ["O", 0.0137, 0.1819, 0.8511], ["O", 0.3743, 0.6279, 0.3544], ["O", 0.3419, 0.8505, 0.2853], ["Zn", 0.5191, 0.353, 0.598], ["Al", 0.9785, 0.2593, 0.5234], ["Zn", 0.4772, 0.3501, 0.8423], ["O", 0.8578, 0.3903, 0.9301], ["Zn", 0.3723, 0.1448, 0.7394], ["Zn", 0.2825, 0.4267, 0.0176], ["Zn", 0.6398, 0.2479, 0.0108], ["O", 0.0205, 0.8997, 0.5798], ["Al", 0.0972, 0.8844, 0.6975], ["Zn", 0.5623, 0.0771, 0.566], ["O", 0.973, 0.7317, 0.4026], ["O", 0.019, 0.2139, 0.3859], ["O", 0.482, 0.4957, 0.7584], ["Zn", 0.9135, 0.0198, 0.597], ["O", 0.3434, 0.6959, 0.0914], ["Zn", 0.1246, 0.6527, 0.3776], ["O", 0.5158, 0.6846, 0.9277], ["O", 0.7838, 0.224, 0.083], ["O", 0.8729, 0.9952, 0.4398], ["O", 0.4221, 0.0304, 0.1429], ["O", 0.6505, 0.44, 0.6226], ["O", 0.3997, 0.0388, 0.8568], ["Zn", 0.3298, 0.5675, 0.2133], ["O", 0.1137, 0.9973, 0.7792], ["O", 0.4247, 0.2895, 0.7086], ["Zn", 0.6761, 0.2072, 0.7257], ["O", 0.1948, 0.9393, 0.1346], ["Zn", 0.0749, 0.0233, 0.0789], ["Zn", 0.5266, 0.4597, 0.1234], ["O", 0.4361, 0.4215, 0.9862], ["O", 0.0012, 0.1452, 0.5973], ["O", 0.5855, 0.1965, 0.15], ["O", 0.6316, 0.3225, 0.3303], ["O", 0.5187, 0.85, 0.0777], ["Al", 0.9987, 0.6559, 0.7146], ["Zn", 0.1558, 0.234, 0.9031], ["Zn", 0.9823, 0.0533, 0.3321], ["Zn", 0.9342, 0.6028, 0.4838]]}, "structure_after_r2scan": {"lattice_angstrom": [[12.208, -0.099, 0.013], [-0.099, 12.478, 0.004], [0.013, 0.004, 12.427]], "sites_fractional": [["O", 0.5876, 0.5949, 0.3763], ["O", 0.0819, 0.5206, 0.4351], ["Zn", 0.7349, 0.0556, 0.385], ["O", 0.6147, 0.6531, 0.6304], ["O", 0.2751, 0.0008, 0.4522], ["O", 0.696, 0.5521, 0.825], ["Al", 0.3541, 0.7649, 0.3922], ["Zn", 0.7393, 0.4081, 0.8482], ["Zn", 0.2712, 0.2975, 0.6367], ["Zn", 0.9608, 0.0278, 0.852], ["Zn", 0.2388, 0.6746, 0.9552], ["O", 0.4508, 0.4284, 0.4787], ["O", 0.0065, 0.3798, 0.5862], ["O", 0.4348, 0.4489, 0.2587], ["Zn", 0.2462, 0.7973, 0.1587], ["Zn", 0.3393, 0.5302, 0.7046], ["O", 0.0324, 0.7738, 0.7689], ["O", 0.0818, 0.9398, 0.3358], ["Zn", 0.6928, 0.6159, 0.4951], ["Zn", 0.8794, 0.8945, 0.0789], ["O", 0.2399, 0.8289, 0.8975], ["O", 0.8081, 0.3122, 0.7339], ["O", 0.218, 0.4414, 0.653], ["Zn", 0.4623, 0.1458, 0.2393], ["Al", 0.6169, 0.6712, 0.258], ["O", 0.8555, 0.0243, 0.7384], ["O", 0.9878, 0.931, 0.9718], ["O", 0.6203, 0.2884, 0.8649], ["O", 0.9147, 0.5633, 0.0912], ["Al", 0.4762, 0.7137, 0.0565], ["Al", 0.6937, 0.2877, 0.2042], ["O", 0.1044, 0.6143, 0.6239], ["Al", 0.814, 0.1057, 0.1452], ["O", 0.2284, 0.1996, 0.7572], ["O", 0.7412, 0.7794, 0.5018], ["O", 0.7569, 0.9845, 0.0989], ["Zn", 0.6121, 0.8469, 0.4388], ["O", 0.954, 0.0735, 0.1728], ["O", 0.1379, 0.7009, 0.2299], ["Zn", 0.1797, 0.2139, 0.358], ["O", 0.2208, 0.7642, 0.4489], ["Al", 0.8311, 0.6737, 0.1291], ["Zn", 0.9187, 0.2909, 0.843], ["O", 0.603, 0.957, 0.9077], ["Zn", 0.1387, 0.9034, 0.4773], ["Zn", 0.7643, 0.7405, 0.6578], ["O", 0.2052, 0.4995, 0.1325], ["O", 0.8834, 0.6454, 0.6298], ["Zn", 0.7549, 0.4842, 0.3157], ["O", 0.752, 0.7399, 0.0276], ["O", 0.6096, 0.0001, 0.4463], ["Zn", 0.8879, 0.839, 0.4693], ["Zn", 0.2365, 0.987, 0.8852], ["Zn", 0.0234, 0.8081, 0.2724], ["O", 0.4582, 0.8732, 0.715], ["Zn", 0.3612, 0.9254, 0.5761], ["O", 0.2273, 0.8596, 0.6511], ["O", 0.2598, 0.1381, 0.2553], ["Al", 0.3449, 0.1251, 0.477], ["Zn", 0.73, 0.9513, 0.7845], ["O", 0.0829, 0.6656, 0.9844], ["O", 0.2822, 0.5572, 0.8632], ["O", 0.1585, 0.371, 0.9248], ["O", 0.4479, 0.1761, 0.3882], ["O", 0.6164, 0.2266, 0.5806], ["Zn", 0.2808, 0.0763, 0.1129], ["O", 0.4063, 0.0792, 0.5997], ["Zn", 0.223, 0.7088, 0.5934], ["Al", 0.4602, 0.5273, 0.3789], ["O", 0.3546, 0.6781, 0.6716], ["Zn", 0.8289, 0.4147, 0.0836], ["Zn", 0.0937, 0.1374, 0.7148], ["Zn", 0.8203, 0.4048, 0.5964], ["Zn", 0.893, 0.2719, 0.3224], ["Zn", 0.4439, 0.5559, 0.8981], ["O", 0.6124, 0.0561, 0.7211], ["O", 0.8051, 0.512, 0.4614], ["Zn", 0.9631, 0.5438, 0.9428], ["O", 0.6642, 0.3995, 0.1028], ["O", 0.534, 0.6257, 0.1505], ["Zn", 0.0635, 0.8039, 0.922], ["Zn", 0.4834, 0.9945, 0.0047], ["Zn", 0.3262, 0.7976, 0.7749], ["O", 0.7492, 0.6225, 0.2343], ["Al", 0.6166, 0.5372, 0.7096], ["Zn", 0.1486, 0.4702, 0.8096], ["Zn", 0.4762, 0.325, 0.3571], ["O", 0.1922, 0.0972, 0.9893], ["Zn", 0.4853, 0.894, 0.2211], ["O", 0.0089, 0.5386, 0.7995], ["Zn", 0.6793, 0.6919, 0.8924], ["O", 0.2529, 0.2307, 0.4961], ["Zn", 0.6678, 0.874, 0.0295], ["Zn", 0.4948, 0.7448, 0.6279], ["Al", 0.5172, 0.9749, 0.7941], ["Zn", 0.0801, 0.5955, 0.1269], ["Zn", 0.6885, 0.2845, 0.461], ["O", 0.7237, 0.8012, 0.7882], ["O", 0.9149, 0.7814, 0.169], ["O", 0.449, 0.8135, 0.4901], ["Al", 0.1057, 0.482, 0.568], ["O", 0.5953, 0.8064, 0.2884], ["Zn", 0.2371, 0.979, 0.2948], ["O", 0.7707, 0.1581, 0.2763], ["O", 0.8274, 0.371, 0.2338], ["O", 0.843, 0.2773, 0.4802], ["O", 0.0112, 0.1777, 0.8558], ["O", 0.3637, 0.6289, 0.3528], ["O", 0.345, 0.851, 0.2811], ["Zn", 0.5213, 0.3565, 0.5993], ["Al", 0.9802, 0.258, 0.5199], ["Zn", 0.477, 0.3527, 0.8439], ["O", 0.8728, 0.4048, 0.9369], ["Zn", 0.3757, 0.1443, 0.7437], ["Zn", 0.2701, 0.4381, 0.0084], ["Zn", 0.6296, 0.2571, 0.0137], ["O", 0.0158, 0.9008, 0.5789], ["Al", 0.0916, 0.8812, 0.6971], ["Zn", 0.5669, 0.0789, 0.5681], ["O", 0.9789, 0.7324, 0.4067], ["O", 0.0253, 0.2162, 0.383], ["O", 0.4852, 0.4951, 0.7554], ["Zn", 0.9103, 0.0246, 0.5927], ["O", 0.3347, 0.6921, 0.0827], ["Zn", 0.1298, 0.6515, 0.3773], ["O", 0.5166, 0.685, 0.9253], ["O", 0.7732, 0.2221, 0.0808], ["O", 0.8702, 0.9977, 0.4375], ["O", 0.4307, 0.0303, 0.1424], ["O", 0.6614, 0.4391, 0.6218], ["O", 0.4007, 0.0354, 0.8586], ["Zn", 0.317, 0.5678, 0.2105], ["O", 0.109, 0.9917, 0.7817], ["O", 0.4224, 0.292, 0.7094], ["Zn", 0.6809, 0.2114, 0.7284], ["O", 0.1927, 0.9384, 0.1377], ["Zn", 0.0712, 0.0204, 0.0804], ["Zn", 0.5238, 0.4608, 0.1236], ["O", 0.4316, 0.423, 0.9856], ["O", 0.009, 0.146, 0.593], ["O", 0.5681, 0.2205, 0.157], ["O", 0.6399, 0.3441, 0.3319], ["O", 0.5151, 0.8475, 0.0747], ["Al", 0.9979, 0.6479, 0.7127], ["Zn", 0.1596, 0.2236, 0.9072], ["Zn", 0.9796, 0.0547, 0.3305], ["Zn", 0.9333, 0.602, 0.4766]]}, "run_times": ["r²SCAN and HSE06 on the channel's crystal in our DFT code (4 atoms): 11 s on 16 vCPUs (Intel Xeon).", "melt, quench and vibrations of the glass with PET-MAD, 6 runs (147 atoms): 2,968 to 3,508 s each on 4 vCPUs (AMD EPYC, Intel Xeon).", "r²SCAN relaxation of the glass in our DFT code, 6 runs (147 atoms): 330 to 1,006 s each on 16 vCPUs (Intel Xeon).", "levels of the glass in our DFT code, once with HSE06 and twice with dielectric-dependent PBE0, 6 runs (147 atoms): 983 to 1,627 s each on 16 vCPUs (Intel Xeon).", "melt and quench of the insulator on the channel with PET-MAD, 10 runs (324 atoms): 798 to 3,679 s each on 16 vCPUs (AMD EPYC, Intel Xeon).", "r²SCAN relaxation of the stack in our DFT code, 10 runs (414 atoms): 394 to 1,467 s each on 16 vCPUs (Intel Xeon)."]}